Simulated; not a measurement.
{"formula": "C8H14O5", "space_group": "P2_1", "property": "Bader charges", "method": {"name": "r²SCAN+rVV10, with Bader's analysis of the density", "program": "our DFT code", "known_error": "In our tests on over 100 crystals, our DFT code's and VASP's mean charges of an element differed by 0.01 e in the median, and by about 0.3 e at most, in perchlorates, where our DFT code's match a calculation with all the electrons."}, "notes": ["Sites are numbered by element in the order of the structure's list, and are given only where an element's atoms differ by 0.05 e or more.", "A Bader charge is not an oxidation state: in a salt it's usually smaller, and in an alloy it also counts how the atoms share the space.", "Our own script averages the atoms' charges, and gives any maximum of the density on a bond between two like atoms of a non-metal or metalloid to those atoms.", "The remaining notes are on the crystal's structure and ground state.", "In a crystal of molecules, the gap in r²SCAN+rVV10 was typically 35 to 45% narrower than by G₀W₀ in our tests."], "values": {"mean_charges_e": {"C": 0.55, "H": 0.09, "O": -1.13}, "charges_of_unlike_sites_e": {"C1": 0.43, "C2": 0.48, "C3": 1.07, "C4": 0.47, "C5": 0.46, "C6": 0.48, "C7": 0.57, "C8": 0.46, "H1": 0.05, "H2": 0.02, "H3": 0.07, "H4": 0.03, "H5": 0.04, "H6": 0.04, "H7": 0.08, "H8": 0.6, "H9": 0.06, "H10": 0.01, "H11": 0.09, "H12": 0.07, "H13": 0.05, "H14": 0.02, "O1": -1.13, "O2": -1.15, "O3": -1.17, "O4": -1.1, "O5": -1.11}, "mean_basin_volumes_Å3": {"C": 7.0, "H": 5.8, "O": 13.6}}, "structure": {"cell": {"a": 6.166, "b": 6.216, "c": 10.764, "beta": 93.57}, "sites": [["C", "2a", 0.0086, 0, 0.0693], ["C", "2a", 0.0023, 0.5745, 0.6224], ["C", "2a", 0.2204, 0.3781, 0.7723], ["C", "2a", 0.2482, 0.1669, 0.6982], ["C", "2a", 0.4063, 0.0371, 0.7837], ["C", "2a", 0.4364, 0.3953, 0.8485], ["C", "2a", 0.4154, 0.4678, 0.3018], ["C", "2a", 0.4282, 0.6412, 0.4025], ["H", "2a", 0.0014, 0.7308, 0.5776], ["H", "2a", 0.0035, 0.4477, 0.5523], ["H", "2a", 0.0537, 0.1489, 0.1181], ["H", "2a", 0.1436, 0.062, 0.3258], ["H", "2a", 0.1279, 0.5287, 0.9982], ["H", "2a", 0.146, 0.9416, 0.0202], ["H", "2a", 0.0922, 0.0879, 0.6779], ["H", "2a", 0.1746, 0.5817, 0.1973], ["H", "2a", 0.3329, 0.9007, 0.829], ["H", "2a", 0.3265, 0.7791, 0.3725], ["H", "2a", 0.4305, 0.4874, 0.9343], ["H", "2a", 0.3795, 0.5839, 0.4924], ["H", "2a", 0.4583, 0.3112, 0.3424], ["H", "2a", 0.4449, 0.9709, 0.2098], ["O", "2a", 0.0416, 0.3337, 0.8448], ["O", "2a", 0.1937, 0.5666, 0.7032], ["O", "2a", 0.2094, 0.4465, 0.2394], ["O", "2a", 0.3479, 0.2006, 0.5834], ["O", "2a", 0.495, 0.1796, 0.8795]], "relaxed_in": "r²SCAN+rVV10", "starting_structure": "a measured one from the Crystallography Open Database"}, "ground_state": {"method": "r²SCAN+rVV10", "program": "our DFT code", "energy_above_hull_meV_per_atom": 249, "magnetic_order": "none"}, "notes_on_the_results": {"notes": ["The remaining notes are on the crystal's structure and ground state.", "Its volume ends 9% smaller than in the measured structure from which it began. The calculation leaves out thermal and zero-point expansion."]}, "run_times": {"this_property": ["Our DFT code, r²SCAN+rVV10 single point with Bader charges (54 atoms, 90 k-points): 33 s on 16 vCPUs (Intel Xeon)."]}}